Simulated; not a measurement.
{"formula": "Sc2ZrCo", "space_group": "Cmcm", "property": "magnetic ground state among collinear orders", "method": {"name": "r²SCAN", "program": "dft", "known_error": "On metals of V to Ni other than oxides and halides in our tests, it told rightly whether a magnet has a net moment or is an antiferromagnet in 82 of 96, made strong magnets' net moments 14% too large on average, and gave moments to 13 of 22 that have no magnetic order. Its competing phases and elements may have used any of our builds. Put on one zero, their energies agreed within 0.13 meV per atom in nine of ten, but about one magnetic run in fifty ended in another state."}, "notes": ["r²SCAN puts the magnetic metals Cr, Fe and Co too low in energy beside many of their compounds, so one that has been made can seem unstable, most of all where that element is among its competing phases.", "This is the lowest state found from ten collinear starts."], "values": {"magnetic_order": "none", "kind_of_order_is_decided_in_this_method": true, "net_moment_μB_per_formula_unit": 0.0}, "structure": {"cell": {"a": 3.302, "b": 10.996, "c": 8.872}, "sites": [["Sc", "8f", 0, 0.1386, 0.071], ["Zr", "4c", 0, 0.4255, 0.25], ["Co", "4c", 0, 0.7553, 0.25]], "relaxed_in": "r²SCAN", "starting_structure": "a calculated one from the Alexandria database"}, "ground_state": {"method": "r²SCAN", "program": "dft", "energy_above_hull_meV_per_atom": 52}}